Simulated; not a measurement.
{"subject": "Segregation of Ni in place of Ru to the coincidence interface of RuAl(110) with O-terminated α-quartz SiO2(0001)", "series": ["Guests in place of Ru at the coincidence interface of RuAl(110) with O-terminated α-quartz SiO2(0001), in which the guest changes", "Ni in place of Ru at the interfaces of RuAl (CsCl type), in which the other material or the faces that meet changes"], "method": "Plane-wave PAW r²SCAN, at a cutoff of 540 eV, with no spin–orbit coupling, zero-point energy or entropy. The periodic cell has 234 sites and one guest for every 1.26 nm² of the interface, 8.4 Å from its images. Its size is fixed, and its second interface, whose atoms are held, is 13.8 Å away across the RuAl. The learned potential PET-MAD proposed forms at the interface from 70 starts. r²SCAN relaxed 7 of those forms, mostly the likeliest to be lowest. The perfect crystal, in a cell of 128 sites, was searched likewise. Throughout, the perfect crystal included, the guest replaces one Ru atom. It may prefer another sort of site, which isn't compared here. A guest beside a vacancy wasn't tried, and a large one may lie lower there. Nor was it tried on the sites of the SiO2 or inside that, where it may lie lower. Relaxations ran to 0.015 eV/Å, looser than the program's default, on 3 k-points with a Gaussian smearing of 0.25 eV. Each energy is a single point on 19 k-points, at a smearing of 0.15 eV, with a search for lower electronic states, extrapolated to no smearing. In those the program solves a few k-points and interpolates to the rest, which isn't its default, and the search's trials take a coarser mesh. The other cells' meshes are about as dense. The other methods are such single points on r²SCAN's lowest structures, scaled to their own volume of RuAl: PBEsol (510 eV, lengths × 0.9975) and RPBE (510 eV, lengths × 1.0131). Neighbours are an element's atoms up to 1.25 times as far as its nearest. A segregation energy is a form's energy less that of the guest's lowest form in the perfect crystal, so a negative one means that the interface binds it. Whether the guest would dissolve or precipitate isn't tested.", "known_errors": "In our tests on 6 cases at interfaces, twice the area moved the lowest segregation energy by 0.04 eV on average (8% of the mean size, and at most 0.11 eV), and the change in the work of separation by 0.07 eV on average (8% of the mean size, and at most 0.18 eV). Harder searches on other potentials found a form over 0.05 eV lower, in the bulk or at the interface, in none of 20 random cases, and on the faces in 4 of 20. None of those tests had a compound wire or SiO2. ", "lab_check": "Too few measurements could be compared to pass or fail our segregation energies at interfaces. Against the only one, a loosely measured enthalpy at Al's interface with Al₂O₃, r²SCAN bound the guest too weakly, by 57% of the measured size.", "clean_interface": {"method": "r²SCAN", "surface_cells_of_wire_and_partner": [10, 6], "angle_between_their_shortest_lattice_vectors_deg": 0.0, "wire_strain_percent": 0, "partner_principal_strains_percent": [1.1, -1.0], "wire_thickness_A": 13.8, "partner_thickness_A": 10.7, "wire_atoms_in_a_full_layer": 20, "wire_atoms_added_at_the_interface": 12, "wires_outer_layers": [{"atoms": 12, "spacing_from_the_partners_first_layer_A": 1.12}], "pairs_across_the_interface": {"Al-O": {"shortest_A": 1.73, "within_2.24_A": {"pairs_per_nm2": 15.1, "mean_A": 1.89}}, "Al-Si": {"shortest_A": 2.64, "within_2.78_A": {"pairs_per_nm2": 0.8, "mean_A": 2.64}}, "Ru-O": {"shortest_A": 2.17, "within_2.54_A": {"pairs_per_nm2": 1.6, "mean_A": 2.18}}, "Ru-Si": {"shortest_A": 3.04, "within_3.08_A": {"pairs_per_nm2": 0.8, "mean_A": 3.04}}}, "work_of_separation_J_m2": 6.27, "parted_face": "The faces keep the interface's own arrangement or number of atoms, so they aren't both perfect.", "work_of_adhesion_against_a_perfect_face_J_m2": 5.44, "work_of_parting_one_layer_within_the_wire_J_m2": 3.55, "bonds_that_the_partners_bare_face_formed_A": {"O-O": [1.61, 1.61, 1.61, 1.61, 1.61, 1.62]}, "partner": "Every layer of it has distorted, by 0.17 to 1.03 Å.", "doubts": ["Some of these results are doubtful; see the notes after them."], "found_by": "learned potentials' searches over translations and the number of the wire's formula units, with the lowest forms relaxed in r²SCAN. The orientation and termination were chosen, and the interface was kept sharp.", "antisites": "The clean interface already has Ru on sites of the crystal's Al (2.4 to 2.6 Å from the plane). Sites here are named by their atoms in the clean cell. So a guest or vacancy in such an atom's place is really on the other sublattice, and its binding includes that antisite's removal, while the other element in its place restores the crystal's order.", "notes_on_the_results": {"doubts": ["It has an electronic state 0.10 eV a cell below the one in which it was relaxed."]}}, "doubts": ["Some of these results are doubtful; see the notes after them."], "in_the_perfect_crystal": [{"form": "in place of Ru", "r²SCAN": {"site_without_the_guest": {"neighbours": "8 Al at a mean 2.58 Å and 6 Ru at a mean 2.98 Å", "Voronoi_volume_A3": 13.3}, "guest_to_neighbours_A": {"Al": [2.59, 2.59, 2.59, 2.59, 2.59, 2.59, 2.59, 2.59], "Ru": [2.95, 2.95, 2.95, 2.95, 2.95, 2.95]}, "guest_Voronoi_volume_A3": 13.2, "largest_move_of_the_host_A": 0.03, "guest_Bader_charge_e": -1.07, "guest_Hirshfeld_moment_muB": 0.0}, "PBEsol": {"guest_Hirshfeld_moment_muB": 0.0}, "RPBE": {"guest_Hirshfeld_moment_muB": 0.0}}], "at_the_interface": [{"form": "in place of Ru, 0.8 Å from the plane", "such_places_per_nm2": 0.79, "r²SCAN": {"site_without_the_guest": {"neighbours": "1 O at a mean 2.19 Å, 3 Ru at a mean 2.65 Å and 5 Al at a mean 2.63 Å", "Voronoi_volume_A3": 14.9}, "guest_to_neighbours_A": {"O": [1.98], "Al": [2.43, 2.5, 2.65, 2.7], "Ru": [2.48, 2.48, 2.91]}, "guest_Voronoi_volume_A3": 15.1, "largest_move_of_the_host_A": 0.63, "guest_Bader_charge_e": -0.59, "guest_Hirshfeld_moment_muB": 0.11, "segregation_energy_eV": -0.66}, "PBEsol": {"guest_Hirshfeld_moment_muB": 0.0}, "RPBE": {"guest_Hirshfeld_moment_muB": 0.0}}, {"form": "in place of Ru, 0.8 Å from the plane (the roomiest site)", "such_places_per_nm2": 0.79, "r²SCAN": {"site_without_the_guest": {"neighbours": "1 O at a mean 2.17 Å, 3 Ru at a mean 2.59 Å and 5 Al at a mean 2.79 Å", "Voronoi_volume_A3": 15.2}, "guest_to_neighbours_A": {"O": [2.01], "Ru": [2.41, 2.5, 2.74], "Al": [2.48, 2.57, 2.59, 2.87]}, "guest_Voronoi_volume_A3": 14.4, "largest_move_of_the_host_A": 0.1, "guest_Bader_charge_e": -0.46, "guest_Hirshfeld_moment_muB": 0.51, "segregation_energy_eV": -0.54}}, {"form": "in place of Ru, 2.6 Å from the plane", "such_places_per_nm2": 0.79, "r²SCAN": {"site_without_the_guest": {"neighbours": "7 Ru at a mean 2.59 Å, 5 Al at a mean 2.97 Å and 2 O at a mean 3.45 Å", "Voronoi_volume_A3": 14.8}, "guest_to_neighbours_A": {"Al": [2.36, 2.88, 2.92], "Ru": [2.45, 2.47, 2.51, 2.55, 2.59, 2.6, 2.64], "O": [3.12, 3.9]}, "guest_Voronoi_volume_A3": 13.0, "largest_move_of_the_host_A": 0.77, "guest_Bader_charge_e": -0.35, "guest_Hirshfeld_moment_muB": 0.08, "segregation_energy_eV": -0.02}}, {"form": "in place of Ru, 2.6 Å from the plane", "such_places_per_nm2": 0.79, "r²SCAN": {"site_without_the_guest": {"neighbours": "5 Al at a mean 2.58 Å, 8 Ru at a mean 2.83 Å and 2 O at a mean 3.50 Å", "Voronoi_volume_A3": 13.5}, "guest_to_neighbours_A": {"Al": [2.42, 2.49, 2.53, 2.64, 2.64], "Ru": [2.53, 2.6, 2.71, 2.79, 2.79, 2.83, 3.11]}, "guest_Voronoi_volume_A3": 13.0, "largest_move_of_the_host_A": 0.09, "guest_Bader_charge_e": -0.93, "guest_Hirshfeld_moment_muB": 0.02, "segregation_energy_eV": 0.03}}, {"form": "in place of Ru, 2.6 Å from the plane (the tightest site)", "such_places_per_nm2": 0.79, "r²SCAN": {"site_without_the_guest": {"neighbours": "5 Al at a mean 2.58 Å and 8 Ru at a mean 2.82 Å", "Voronoi_volume_A3": 13.3}, "guest_to_neighbours_A": {"Al": [2.36, 2.48, 2.53, 2.58, 2.7], "Ru": [2.5, 2.62, 2.67, 2.78, 2.87, 2.94, 3.02, 3.05]}, "guest_Voronoi_volume_A3": 12.8, "largest_move_of_the_host_A": 0.1, "guest_Bader_charge_e": -0.94, "guest_Hirshfeld_moment_muB": 0.1, "segregation_energy_eV": 0.05}}, {"form": "in place of Ru, 2.6 Å from the plane", "such_places_per_nm2": 0.79, "r²SCAN": {"site_without_the_guest": {"neighbours": "7 Al at a mean 2.58 Å, 5 Ru at a mean 2.86 Å and 2 O at a mean 3.58 Å", "Voronoi_volume_A3": 13.7}, "guest_to_neighbours_A": {"Al": [2.5, 2.54, 2.54, 2.55, 2.58, 2.62, 2.7], "Ru": [2.63, 2.81, 2.87, 2.88, 2.94], "O": [3.29, 3.83]}, "guest_Voronoi_volume_A3": 13.4, "largest_move_of_the_host_A": 0.12, "guest_Bader_charge_e": -1.22, "guest_Hirshfeld_moment_muB": 0.02, "segregation_energy_eV": 0.06}}], "lowest_form": {"segregation_energy_eV": {"r²SCAN": -0.66, "PBEsol": -0.72, "RPBE": -0.66}, "agreement": "The methods agree on the sign. In r²SCAN, PBEsol and RPBE the interface binds the guest. They span 0.06 eV, or 8% of the largest."}, "structure": {"about": "The lowest form at the interface, relaxed in r²SCAN, in Å, from the guest outwards. The interface is normal to z.", "cell": [[0.0, 8.436, 0.0], [-14.914, 0.0, 0.0], [-0.48, -0.466, 24.499]], "atoms": "Ni 0.00 0.00 0.00; O -1.03 0.88 1.45; Al -1.52 -1.90 0.10; Ru -1.69 0.27 -1.80; Ru 0.13 -1.73 -1.78; Al 1.73 0.31 -1.78; Al -1.13 2.36 0.40; Al 1.76 -2.04 0.21; Ru 0.07 2.27 -1.82; Si -1.88 -0.09 2.41; O -2.60 -1.21 1.46; O 0.32 2.97 1.45; O 2.87 -1.23 1.45; Al 1.59 3.11 0.06; O -0.89 -0.80 3.49; Ru 0.00 0.23 -3.83; O 2.45 1.13 2.84; Ru -3.02 -1.97 -1.81; Ru 3.08 -1.83 -1.90; Ru -2.98 2.41 -1.61; Si 3.49 0.01 2.33; O 1.80 -3.60 1.16; Ru 3.07 2.42 -1.76; O -0.23 -3.26 2.96; Ru -1.11 -3.93 -1.69; O -2.99 0.78 3.19; Al 4.37 -1.13 0.10; Ru 1.48 -3.86 -1.94; Al -1.43 -1.89 -3.92; Al -4.30 -1.55 0.42; Al 1.57 -1.82 -4.00; Ru -4.31 0.23 -1.82; O 4.52 0.50 1.14; Si -0.33 -2.15 4.16; Al -1.46 2.33 -3.92; Al 1.57 2.33 -3.95; Ru -2.96 0.21 -3.94; Si 0.89 -4.24 2.36; Ru 3.02 0.27 -3.98; Al 4.60 0.38 -2.06; Al -4.76 1.72 0.29; Al 4.59 2.15 0.22; Ru -2.88 4.22 0.01; Si 2.22 2.15 4.11; O 1.16 -1.96 4.75; O -5.15 0.17 1.30; O 1.82 3.61 3.54; O 1.01 1.62 5.03; O -1.50 2.38 4.65; O -4.23 -3.18 1.37; Si -3.01 2.10 4.12; O 4.29 -0.56 3.60; Ru 0.07 -4.00 -3.97; O -3.60 3.33 3.24; O 4.78 3.20 1.61; Si -0.40 1.92 5.77; O -1.31 -2.67 5.33; Ru -2.85 -4.01 -3.79; Al -1.39 0.23 -6.07; Al -4.46 -1.91 -3.96; Al 1.52 0.24 -6.08; Al 4.55 -3.98 -1.82; Ru 0.05 -1.90 -6.02; Al 4.56 -1.82 -4.02; Al -4.42 2.37 -3.92; Al -4.62 -3.99 -1.85; Ru 3.05 -3.98 -3.96; O -3.78 -2.16 4.71; Ru 5.92 -1.80 -1.73; Ru -5.91 -1.86 -1.70; Ru 0.06 2.36 -6.03; Al 4.56 2.36 -3.95; O 3.60 2.28 4.92; O 5.10 -2.91 2.82; O -5.60 2.98 1.49; O -0.82 0.56 6.53; Si 4.82 -2.00 4.13; Ru -6.00 2.34 -1.81; Si -4.76 4.11 2.38; Si 2.26 -2.42 5.85; O -5.71 -0.81 3.65; Ru 6.16 2.40 -1.73; O 3.69 -2.64 5.11; Si -6.42 -0.16 2.34; O -3.93 1.78 5.41; Ru -2.92 -1.86 -6.02; Si -2.78 -2.42 5.95; Ru -5.87 0.24 -3.91; Ru 3.05 -1.86 -6.09; Ru -2.93 2.30 -6.01; Ru 3.04 2.35 -6.07; Si -5.35 -2.21 4.34; Ru 6.10 0.26 -4.00; Al -1.48 -3.99 -6.08; Al 1.59 -3.98 -6.09; O 2.34 -1.27 6.97; O -5.68 -3.50 3.42; O -0.27 3.12 6.84; Al -4.45 0.22 -6.10; Si 5.83 -4.25 2.26; O -2.77 -1.14 6.95; Al 4.54 0.25 -6.06; Al -7.40 0.19 -1.81; Al 7.33 -2.17 0.24; O -7.40 -1.20 1.67; Al -7.09 3.19 0.24; Si 4.77 1.74 5.90; O 1.83 -3.80 6.59; Si -1.79 -0.07 7.67; O 4.32 0.36 6.58; O -7.28 1.13 2.84; O 6.12 1.45 5.07; O 7.03 -3.86 1.17; O 6.21 -1.80 4.93; Ru -5.91 -3.98 -3.98; Ru 0.04 0.24 -8.18; Ru 5.96 -3.96 -3.99; O 6.59 3.48 3.50; Si -5.39 1.98 6.06; Si 3.30 -0.20 7.70; O -3.27 -3.72 6.77; O -6.38 2.47 4.90; Al -4.37 -3.98 -6.03; Al -1.41 -1.89 -8.17; Al 1.52 -1.86 -8.18; Si 7.21 2.11 4.06; Al 4.53 -3.97 -6.13; Al -1.45 2.35 -8.17; Al 7.45 -3.86 -2.04; Al 1.57 2.33 -8.20; Ru -5.92 -1.88 -6.06; Al 7.51 -1.86 -3.93; Ru -2.89 0.22 -8.19; O 2.43 1.01 8.32; Ru 3.05 0.23 -8.18; O -6.21 -2.38 5.68; Ru 6.03 -1.86 -6.09; Ru -5.89 2.35 -6.06; O -2.66 1.13 8.30; Al 7.50 2.37 -4.02; Si 0.74 -4.35 7.66; Ru 6.02 2.35 -6.09; O -0.04 -3.11 8.32; O -0.98 -0.80 8.86; O -5.94 0.60 6.69; Ru 0.09 -4.00 -8.15; O 4.98 2.83 7.08; Al -4.42 -1.87 -8.17; O -5.32 3.10 7.22; Ru -2.92 -3.98 -8.16; Al -4.38 2.34 -8.16; O 1.40 3.26 8.87; Al 4.56 -1.88 -8.22; Ru 3.02 -3.97 -8.21; Al 4.50 2.35 -8.19; Al 7.53 0.25 -6.11; Si 7.17 -2.28 6.13; Si -0.42 -2.14 9.57; O 4.11 -0.85 8.92; Si -4.31 -4.27 7.88; Si 2.11 1.99 9.56; Ru -5.90 0.23 -8.19; Ru 6.00 0.24 -8.18; O 6.72 -3.73 6.63; O 4.78 -3.27 8.34; Si -2.93 2.05 9.59; O 7.11 -1.20 7.33; O -3.50 3.47 9.08; Al 1.53 0.24 -10.23; Al 7.48 -3.98 -6.06; O -5.19 -3.07 8.50; Si -6.82 -0.04 7.88; Al -1.43 0.22 -10.34; Si 5.78 4.05 7.76; Ru 0.07 -1.87 -10.35; Ru 0.05 2.33 -10.31; O -5.81 -0.59 9.01; O 0.78 -1.72 10.58; Ru -5.91 -3.99 -8.11; O 1.21 1.22 10.69; Si 4.63 -2.23 9.57; O -1.63 2.34 10.51; Ru -2.91 -1.92 -10.32; Ru 3.01 -1.86 -10.31; Ru 6.02 -3.99 -8.19; Al -1.31 -3.96 -10.17; O -1.47 -2.92 10.55; Ru 3.07 2.32 -10.39; Ru -2.94 2.43 -10.44; Al -4.34 0.23 -10.23; Al 1.54 -3.99 -10.33; Si -5.31 -1.96 9.66; O 7.15 1.07 8.57; O 3.38 2.54 10.40; Al 4.55 0.23 -10.29; Al 7.51 -1.87 -8.18; Al 7.52 2.34 -8.19; O -4.03 1.32 10.54; O -4.01 -1.82 10.59; O 3.57 -2.82 10.64; O 6.70 3.57 9.00; Al -4.52 -3.94 -10.16; Al 4.47 -3.96 -10.25; Ru -5.85 2.31 -10.29; Ru -0.17 -0.29 12.06; Ru -5.94 -1.82 -10.35; Ru 5.97 2.37 -10.31; O 5.96 -1.87 10.42; Ru 6.07 -1.92 -10.38; Si 7.03 2.17 9.72; Al -1.78 1.60 12.15; Ru 2.48 -0.15 12.18; O 5.87 1.77 10.83; Al 1.01 2.16 12.22; Al 1.08 -2.60 12.15; Al -1.94 -2.17 12.13; Ru -3.54 -0.22 12.09; Al 7.45 0.28 -10.22; Ru -0.73 3.99 12.01; Al 4.14 1.78 11.89; O -6.60 2.23 10.72; O -6.36 -2.44 10.85; Ru 2.77 3.97 12.02; Al -5.08 1.86 11.90; Al 4.46 -1.72 -12.23; Ru -2.93 4.31 -12.11; Al 7.57 -4.01 -10.20; Al -4.81 -2.47 12.19; Ru 5.62 -0.26 12.12; Ru -5.94 0.12 -12.19; Al 6.96 -2.41 11.85; Ru 6.05 4.42 -12.19; Ru -6.40 -4.44 12.22; Al 7.56 2.30 -12.18"}, "notes_on_the_results": {"doubts": ["In r²SCAN and RPBE, at the interface, the cell without the guest is magnetic, which may be an artefact."]}, "run_times": ["relaxations with the learned potential PET-MAD, which propose the guest's sites, 2 runs (128 to 234 atoms): 53 to 798 s each on 16 vCPUs (AMD EPYC).", "r²SCAN relaxation, 2 runs (128 atoms): 159 to 252 s each on 8 vCPUs (AMD EPYC).", "r²SCAN single point, with a search for lower electronic states, in the DFT code, 10 runs (128 to 234 atoms): 33 to 232 s each on one H100.", "r²SCAN single point, with a search for lower electronic states, in the DFT code (128 atoms): 452 s on 16 vCPUs (AMD EPYC 9755).", "PBEsol stresses of the perfect crystal, for its lattice, in the DFT code (2 atoms): 5 s on 16 vCPUs (AMD EPYC).", "PBEsol single point, with a search for lower electronic states, in the DFT code (128 atoms): 131 s on 16 vCPUs (AMD EPYC).", "PBEsol single point, with a search for lower electronic states, in the DFT code (128 atoms): 25 s on one H200.", "RPBE stresses of the perfect crystal, for its lattice, in the DFT code (2 atoms): 5 s on 16 vCPUs (AMD EPYC).", "RPBE single point, with a search for lower electronic states, in the DFT code (128 atoms): 207 s on 16 vCPUs (AMD EPYC).", "RPBE single point, with a search for lower electronic states, in the DFT code (128 atoms): 24 s on one H200.", "r²SCAN relaxation, 9 runs (234 atoms): 197 to 5,107 s each on 16 vCPUs (AMD EPYC, Intel Xeon).", "r²SCAN single point, with a search for lower electronic states, in the DFT code (234 atoms): 1,563 s on 32 vCPUs (AMD EPYC).", "r²SCAN relaxation, 5 runs (234 atoms): 19 to 68 s each on one H100.", "PBEsol single point, with a search for lower electronic states, in the DFT code (234 atoms): 45 s on one H100.", "PBEsol single point, with a search for lower electronic states, in the DFT code (234 atoms): 530 s on 32 vCPUs (Intel Xeon).", "RPBE single point, with a search for lower electronic states, in the DFT code (234 atoms): 76 s on one H100.", "RPBE single point, with a search for lower electronic states, in the DFT code (234 atoms): 902 s on 32 vCPUs (AMD EPYC)."]}